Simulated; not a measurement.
{"formula": "Zr2Cd", "space_group": "I4/mmm", "property": "electric field gradients and quadrupole couplings", "method": {"name": "r²SCAN", "program": "dft", "known_error": "In our tests on 74 crystals, 83 quadrupole couplings of various elements lay typically 10% from the measured ones, and within 25% four times in five, though small ones can be far off."}, "notes": ["The gradients are for atoms at rest. Vzz is the tensor's principal value of largest size. A coupling is the size of eQVzz/h, for the isotope's tabulated quadrupole moment Q (Stone, IAEA, INDC(NDS)-0833, 2021)."], "caution": "Some of these results are doubtful; see the notes after them.", "values": {"sites": {"Zr": {"Vzz_1e21_V_per_m2": -1.1, "asymmetry": 0.0, "Vzz_axis": "along c", "isotope": "91Zr", "quadrupole_coupling_size_MHz": 4.69, "highest_NQR_line_MHz": 1.41}, "Cd": {"Vzz_1e21_V_per_m2": -11.5, "asymmetry": 0.0}}}, "structure": {"cell": {"a": 3.091, "c": 13.974}, "sites": [["Zr", "4e", 0, 0, 0.3313], ["Cd", "2a", 0, 0, 0]], "relaxed_in": "r²SCAN", "starting_structure": "a calculated one from the Materials Project"}, "ground_state": {"method": "r²SCAN", "program": "dft", "energy_above_hull_meV_per_atom": 0, "magnetic_order": "none"}, "notes_on_the_results": {"notes": ["At Cd, a coarser mesh of k-points may change the gradient by up to a quarter, or by 0.04 × 10²¹ V/m² where it is small."]}, "run_times": {"this_property": ["r²SCAN single point with electric field gradients (3 atoms, 15,552 k-points): 14 s on 16 vCPUs (AMD EPYC).", "r²SCAN single point with electric field gradients (3 atoms, 6,561 k-points): 14 s on 4 vCPUs (AMD EPYC).", "Together these used 4.7 vCPU-minutes."]}}